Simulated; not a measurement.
{"formula": "K2TiO3", "space_group": "Cmcm", "property": "orbital make-up of the electronic states", "method": {"name": "r²SCAN, with Löwdin's projections of the states", "program": "our DFT code", "known_error": "In our tests on 61 crystals, our DFT code and VASP agreed within 0.05 eV on a centre and 1 point on a share nine times in ten, but another choice of orbitals often changes a share by 10 to 60% of itself, and typically moves a centre by 0.1 eV, or by 0.3 for an early metal's d and 0.7 for a metal's p."}, "notes": ["Our DFT code projects the states on free atoms' orbitals, made orthogonal by Löwdin's method, and our own script averages over energy, so counts and shares are approximate.", "A shell's centre is the mean energy of the middle 80% of its filled states, over all its element's atoms, and its marks are the means around their 10% and 90% points. Its count includes its share of the bonds, so a formally empty shell has one too.", "What a shell has below the lowest energy that is counted, as in the 2s bands of N, O and F, is left out, so its count can be short.", "Energies are from the valence-band top, and states are counted down to −12 eV, or −17 for K 3p. A shell may have gaps between its marks, so its centre is a mean and needn't be a level. Weight in a distant band can pull a mark far out, and the centre too.", "The shares of the highest filled and the lowest empty state are means over any states that are degenerate with them. Those within 0.3 eV can differ, since a flatter band nearby can outweigh that state.", "The rest of the states lies in shells that aren't named, such as most elements' outer s, or in no orbital, as between the atoms. Most metals' empty p shells aren't projected on, so their neighbours' counts and shares take in part of that weight.", "The remaining notes are on the crystal's structure and ground state.", "In a wide-gap oxide of Ti, V, Nb, Ta, Mo or W, the gap in r²SCAN is typically 0 to 15% below the measured edge of absorption, by our tests."], "values": {"filled_shells": {"K 3p": {"electrons_per_atom": 6.0, "centre_eV": -12.16, "lower_mark_eV": -12.4, "upper_mark_eV": -11.9}, "Ti 3d": {"electrons_per_atom": 2.1, "centre_eV": -2.29, "lower_mark_eV": -3.0, "upper_mark_eV": -1.3}, "O 2p": {"electrons_per_atom": 5.0, "centre_eV": -1.52, "lower_mark_eV": -2.8, "upper_mark_eV": -0.4}}, "shares_within_0.3_eV_of_the_valence_band_top_percent": {"O 2p": 96, "Ti 3d": 2, "the rest": 2}, "shares_within_0.3_eV_of_the_conduction_band_bottom_percent": {"Ti 3d": 79, "O 2p": 13, "the rest": 8}, "shares_of_the_highest_filled_state_percent": {"O 2p": 97, "Ti 3d": 1, "the rest": 2}, "shares_of_the_lowest_empty_state_percent": {"Ti 3d": 77, "O 2p": 12, "the rest": 12}}, "structure": {"cell": {"a": 10.029, "b": 6.955, "c": 5.446}, "sites": [["K", "8g", 0.1624, 0.1482, 0.25], ["Ti", "4c", 0, 0.5852, 0.25], ["O", "4c", 0, 0.8379, 0.25], ["O", "8e", 0.3737, 0, 0]], "relaxed_in": "r²SCAN", "starting_structure": "a calculated one from the Materials Project"}, "ground_state": {"method": "r²SCAN", "program": "our DFT code", "energy_above_hull_meV_per_atom": 0, "magnetic_order": "none"}, "notes_on_the_results": {"notes": ["The highest energy at which K 3p holds most of the states is −11.89 eV, and the next band begins 8.60 eV above that."]}, "run_times": {"this_property": ["Our DFT code, r²SCAN single point with density of states (12 atoms, 5×5×5 k-mesh, 10×10×10 k-mesh for the density of states): 12 s on 16 vCPUs (AMD EPYC)."]}}